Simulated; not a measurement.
{"formula": "CaGe2O5", "space_group": "P-1", "property": "orbital make-up of the electronic states", "method": {"name": "r²SCAN, with Löwdin's projections of the states", "program": "our DFT code", "known_error": "In our tests on 61 crystals, our DFT code and VASP agreed within 0.05 eV on a centre and 1 point on a share nine times in ten, but another choice of orbitals often changes a share by 10 to 60% of itself, and typically moves a centre by 0.1 eV, or by 0.3 for an early metal's d and 0.7 for a metal's p."}, "notes": ["Our DFT code projects the states on free atoms' orbitals, made orthogonal by Löwdin's method, and our own script averages over energy, so counts and shares are approximate.", "A shell's centre is the mean energy of the middle 80% of its filled states, over all its element's atoms, and its marks are the means around their 10% and 90% points. Its count includes its share of the bonds, so a formally empty shell has one too.", "What a shell has below the lowest energy that is counted, as in the 2s bands of N, O and F, is left out, so its count can be short.", "Energies are from the valence-band top, and states are counted down to −12 eV, or −17 for Ge 4s. A shell may have gaps between its marks, so its centre is a mean and needn't be a level. Weight in a distant band can pull a mark far out, and the centre too.", "The shares of the highest filled and the lowest empty state are means over any states that are degenerate with them. Those within 0.3 eV can differ, since a flatter band nearby can outweigh that state.", "The empty d shell of Ca is projected on for the shares, and not for the counts.", "The d shell of Ca is wide enough to take in part of the neighbours' states, so its weight in the filled states can be too high.", "The remaining notes are on the crystal's structure and ground state.", "The gap in r²SCAN is typically 20 to 30% too narrow, by our tests."], "caution": "Some of these results are doubtful; see the notes after them.", "structure": {"cell": {"a": 5.423, "b": 5.535, "c": 6.882, "alpha": 105.18, "beta": 101.94, "gamma": 106.74}, "sites": [["Ca", "2i", 0.3388, 0.6808, 0.2307], ["Ge", "1a", 0, 0, 0], ["Ge", "1b", 0, 0, 0.5], ["Ge", "2i", 0.3113, 0.6807, 0.742], ["O", "2i", 0.068, 0.9298, 0.2459], ["O", "2i", 0.0786, 0.685, 0.8848], ["O", "2i", 0.2597, 0.3571, 0.5811], ["O", "2i", 0.3, 0.8868, 0.5889], ["O", "2i", 0.3778, 0.2345, 0.0655]], "relaxed_in": "r²SCAN", "starting_structure": "a measured one from the Crystallography Open Database"}, "values": {"filled_shells": {"Ge 4s": {"electrons_per_atom": 0.6, "centre_eV": -7.72, "lower_mark_eV": -9.2, "upper_mark_eV": -4.8}, "Ge 4p": {"electrons_per_atom": 1.0, "centre_eV": -4.6, "lower_mark_eV": -6.7, "upper_mark_eV": -2.5}, "O 2p": {"electrons_per_atom": 5.1, "centre_eV": -2.56, "lower_mark_eV": -6.1, "upper_mark_eV": -0.8}}, "shares_within_0.3_eV_of_the_valence_band_top_percent": {"O 2p": 96, "Ca 3d": 1, "Ge 4p": 1, "the rest": 2}, "shares_within_0.3_eV_of_the_conduction_band_bottom_percent": {"Ge 4s": 37, "O 2p": 17, "Ge 4p": 1, "the rest": 45}, "shares_of_the_highest_filled_state_percent": {"O 2p": 97, "Ca 3d": 1, "the rest": 2}, "shares_of_the_lowest_empty_state_percent": {"Ge 4s": 37, "O 2p": 14, "Ge 4p": 1, "the rest": 48}}, "ground_state": {"method": "r²SCAN", "program": "our DFT code", "energy_above_hull_meV_per_atom": 0, "magnetic_order": "none"}, "notes_on_the_results": {"notes": ["The rest of the states lies in shells that aren't named, such as most elements' outer s, or in no orbital, as between the atoms. At the conduction-band bottom it is so large that the named shells are a poor description. Most metals' empty p shells aren't projected on, so their neighbours' counts and shares take in part of that weight."]}, "run_times": {"this_property": ["Our DFT code, r²SCAN single point with density of states, 2 runs (16 atoms, 100 k-points, 1,089-point k-mesh for the density of states): 51 to 58 s each on 16 vCPUs (AMD EPYC).", "Of these, the runs added for the analysis of the shells used 14 vCPU-minutes.", "Of these, the runs added for the analysis of the band edges used 15 vCPU-minutes."]}}